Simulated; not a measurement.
{"formula": "RaAc2PdO5", "space_group": "P4/mbm", "property": "band gap", "method": {"name": "HSE06, without phonons or spin–orbit coupling, but for the values that name the coupling", "program": "dft", "known_error": "We have no test on such crystals, and in our tests on nine compounds of Pd, Pt or Ir without moments, none an oxide, fluoride or chloride, HSE06 missed the measured gap by 0.3 eV on average, either way."}, "notes": ["If this gap lies between the filled and the empty d levels of Pd, excitations within that shell can absorb light far below it.", "HSE06's band edges were sought on its k-mesh, at points where the ground state's bands lie at or near their edges, and where its own levels pointed to a narrower gap. So a place that symmetry doesn't fix is usually taken from those bands, and is only rough.", "The change that spin–orbit coupling makes to the gap is from HSE06 made self-consistent with it.", "Coordinates of k are in the reciprocal axes of the conventional cell.", "The remaining notes are on the crystal's structure and ground state.", "Nearly all the compounds of Ra from which the hull is built are copies of like elements' compounds, so a missing competing phase is likelier than usual."], "structure": {"cell": {"a": 7.141, "c": 6.033}, "sites": [["Ra", "2a", 0, 0, 0], ["Pd", "2d", 0, 0.5, 0], ["Ac", "4h", 0.1748, 0.6748, 0.5], ["O", "2b", 0, 0, 0.5], ["O", "8k", 0.3614, 0.8614, 0.242]], "relaxed_in": "r²SCAN", "starting_structure": "a guess, made by putting other elements into another crystal's structure, with its cell estimated from like compounds, by learned potentials and a fit to DFT's volumes"}, "values": {"band_gap_eV": 4.24, "gap_type": "direct", "valence_top_at": "near k = (0.25, 0.25, 0.5)", "conduction_bottom_at": "near k = (0.25, 0.25, 0.5)", "least_direct_gap_eV": 4.24, "band_gap_with_spin_orbit_eV": 4.2, "gap_type_with_spin_orbit": "indirect, but nearly direct", "least_direct_gap_with_spin_orbit_eV": 4.21}, "ground_state": {"method": "r²SCAN", "program": "dft", "energy_above_hull_meV_per_atom": 0, "band_gap_eV": 2.74, "band_gap_with_spin_orbit_eV": 2.71, "magnetic_order": "none"}, "notes_on_the_results": {"notes": ["The valence bands are as high at Z, to within 0.01 eV."]}, "run_times": {"this_property": ["HSE06 single point with band energies, 2 runs (18 atoms): 35 s (36 k-points, bands at 6 k-points) and 45 s (3×3×3 k-mesh, bands at 3 k-points) on 32 vCPUs (Intel Xeon).", "HSE06+SOC single point with band energies (18 atoms, 3×3×3 k-mesh, bands at 3 k-points): 1.8 h on 16 vCPUs (Intel Xeon).", "Together these used 30 vCPU-hours."]}}